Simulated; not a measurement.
{"formula": "Ra2YbMoO6", "space_group": "R-3m", "property": "magnetic ground state among collinear orders", "method": {"name": "r²SCAN+U (U = 2.7 eV on Mo)", "program": "dft", "known_error": "On oxides and halides with a U in our tests, it told rightly whether a magnet has a net moment or is an antiferromagnet in 158 of 184, missed measured ordered moments by 0.3 μB on average, and gave an order to 10 of 11 that really have none."}, "notes": ["The moments are spins alone, and a site's is that within a sphere whose radius is about 0.4 of its atom's shortest bond. That holds only a third to three quarters of a 4d or 5d ion's spin.", "The values with spin–orbit coupling rest on a further run, with no atom moved and the spins started along c. All the others leave it out.", "The polarisation is averaged over about 0.1 eV, and is negative since it favours the spin of the negative moments.", "Nearly all the compounds of Ra from which the hull is built are copies of like elements' compounds, so a missing competing phase is likelier than usual.", "r²SCAN binds trivalent Yb too weakly, by about 0.6 eV for each Yb atom beyond its usual error, and divalent YbCl₂ by 0.4, in our tests against measurement. It also puts Yb's filled 4f levels too high, which narrows the gap of a compound of divalent Yb or closes it.", "With a U, an order of the d orbitals can distort a crystal far more than it really does."], "caution": "Some of these results are doubtful; see the notes after them.", "structure": {"cell": {"a": 5.994, "c": 14.544}, "sites": [["Ra", "6c", 0, 0, 0.2506], ["Yb", "3a", 0, 0, 0], ["Mo", "3b", 0, 0, 0.5], ["O", "18h", 0.1568, 0.8432, 0.5771]], "relaxed_in": "r²SCAN+U (U = 2.7 eV on Mo)", "starting_structure": "a guess, made by putting other elements into another crystal's structure, with its cell estimated from like compounds, by learned potentials and a fit to DFT's volumes"}, "values": {"magnetic_order": "ferrimagnetic", "kind_of_order_is_decided_in_this_method": true, "net_moment_μB_per_formula_unit": 0.0, "site_moments_μB": {"Yb": 0.74, "Mo": -0.47}, "spin_polarisation_at_fermi_level_percent": -100, "whole_band_gap_of_the_insulating_spin_eV": 2.48, "with_spin_orbit": {"sizes_of_spin_moments_μB": {"Yb": 0.67, "Mo": 0.48}, "net_spin_moment_μB_per_formula_unit": 0.09}, "without_it_on_the_same_k_points": {"sizes_of_spin_moments_μB": {"Yb": 0.74, "Mo": 0.47}, "net_spin_moment_μB_per_formula_unit": 0.0}}, "ground_state": {"method": "r²SCAN+U", "program": "dft", "energy_above_hull_meV_per_atom": 0}, "notes_on_the_results": {"notes": ["The crystal's structure is within 0.1 Å of space group Fm-3m.", "The crystal's relaxation began in space group Fm-3m with 10 atoms in the primitive cell, and didn't keep that symmetry.", "Spins are opposed in all of the Mo–Yb pairs at 4.23 Å and in none of the Mo–Mo pairs at 5.96 Å.", "This is the lowest state found from 20 collinear starts. Some spins of a parallel start turned over by themselves, so there is no relaxed parallel state to compare with.", "The starting structure's symmetry leaves electrons in a partly filled degenerate level, so strains that split it were tried too, and led to this state.", "The state that parallel spins led to gains 78 meV per Yb or Mo atom on leaving the crystal's symmetry, under which the electrons share a degenerate level's orbitals equally. That comes from filling some of those orbitals rather than others, together with the distortion, and mostly from the filling if the atoms hardly move.", "The electrons with a U may settle in several states, and this is the lowest that a search found in this cell. The orbitals with a U have less symmetry than the starting structure, and the atoms were free to follow.", "It is a half-metal, with its gap in the spin of the positive moments.", "The crystal comes out as a metal with its U, which suits insulators: a U favours moments, and an order of charges or orbitals that would open a gap can be missed."]}}